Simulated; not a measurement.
{"subject": "Diffusion of one Si adatom on Fe(110)", "series": ["Adatoms on Fe(110), in which the adatom changes", "Si adatoms on metals' bcc (110) faces, in which the substrate's metal changes"], "substrate": "The cell has Fe₆₄ and one adatom, in 9.91 × 9.91 Å at 109°, and is 21.6 Å high. It was cut from the bcc crystal (a = 2.861 Å in RPBE), with close-packed rows along x, and its lowest 32 atoms are held. In RPBE the slab's moments of over 0.3 μB are all parallel. The clean slab was relaxed in each semilocal method, also from one random shake, which found nothing lower by over 0.02 eV. No other reconstruction was tried, whatever the real face does.", "method": {"RPBE": "Plane-wave PAW in the DFT code, with a cutoff of 420 eV (the middle of a smooth one), 3 × 3 k-points centred on Γ, Gaussian smearing of 0.15 eV extrapolated to zero, and a dipole correction. Spin is collinear, with a free moment. Each site and saddle is converged to 0.03 eV/Å on DFT's own forces, and each saddle's DFT curvature along its path is negative or nearly zero, unless a doubt says otherwise. Forces had an SCF tolerance of 1e-6 eV an atom, which is looser than the default. Each energy had the default, and the program's search for lower electronic states. In a magnetic slab that search keeps the order of the slab's moments.", "r²SCAN+rVV10": "Converged in the same way at its own lattice constant (-0.2%), with a cutoff of 510 eV. Its points began at RPBE's, and it had no search of its own for other sites or paths.", "search": "The learned potential PET-OMat-S v1.0.0, corrected to this case's 9 RPBE points, proposed the structures. From 6 unlike places it found 1 site and traced 2 paths between sites, and 1 exchange with one surface atom, of which DFT followed the lowest if it came within about 0.6 eV of the hops. Every energy here is DFT's, but which sites a saddle joins, and the stability of each point in other directions, rest on that corrected potential. An exchange that DFT didn't follow can still end far below the adatom's lowest site.", "left_out": "The energies have no zero-point or thermal part, and no spin–orbit coupling. The cell is neutral, and the surface has no defects but those named."}, "known_errors": ["Against 87 measured barriers on flat faces, mostly of metals, r²SCAN+rVV10's median error is 26% (0.08 eV), more often too high than too low, which misses our mark of 20%. Between cases that share an adatom or a substrate and differ by over 0.1 eV, it has the right order in 169 of 186 pairs, with a mean error of 47% of the mean difference. The measurements have errors too, and those of different laboratories sometimes differ severalfold. On the 67 that all three have, the median errors are 25% in r²SCAN+rVV10, 26% in PBEsol and 19% in RPBE.", "Against 26 measured adsorption energies of metal atoms, nearly all on metals, r²SCAN+rVV10's median error is 26% (0.53 eV; always guessing the measured median gives 15%), and it binds too strongly in 21. That misses our mark of 10%.", "A harder search from other starts, begun on another potential, was made for 24 random cases of this sort. It changed none of 31 barriers by over 0.03 eV, and 2 more had a value in only one of the searches. Rearranged structures are only met by chance, and it met one over 0.1 eV below the usual search's lowest in 1 of those cases. In one its lowest site was 1.6 eV (20%) higher.", "In 15 random cases on flat metals, two more layers with a finer k-mesh and more vacuum changed barriers by a mean of 0.01 eV (2% of their mean size) and at most 0.03 eV, and adsorption energies by a mean of 0.04 eV (1% or less of their mean size) and at most 0.14 eV. In 1 case the larger cell gave no barrier. In one more the two cells' lowest sites were unlike structures, 2.8 eV apart.", "In 11 random cases on flat metals, a wider cell changed barriers by a mean of 0.01 eV (3% of their mean size) and at most 0.07 eV, and adsorption energies by a mean of 0.04 eV (1% of their mean size) and at most 0.11 eV. In one more the two cells' lowest sites were unlike structures, 1.1 eV apart."], "meanings": "An adsorption energy is from the clean slab and the free atom, and is negative where the atom binds. A barrier for hopping is the highest saddle on the lowest route that was found from the adatom's lowest site to a copy of it, less that site's energy. A structure counts as rearranged, and not as a site, if an atom of the slab has left its place, or if the adatom lies over 2 Å below where it would touch the slab from above (by covalent radii).", "energies_eV": {"barrier for hopping, in the easiest direction": {"RPBE": 0.385, "r²SCAN+rVV10": 0.4}, "adsorption energy": {"RPBE": -4.935, "r²SCAN+rVV10": -5.507}}, "rates_per_second": {"about": "At 25, 100, 250 and 400 °C, for crossing one copy of that saddle from the site that its barrier counts from, by transition-state theory with no tunnelling or recrossing. Every method takes RPBE's prefactors, which treat the adatom alone, on a held slab, as a quantum harmonic oscillator. The prefactors haven't been checked against measurements, and an error of 0.1 eV in a barrier changes a rate 49-fold at 25 °C and 5.6-fold at 400 °C.", "hopping, in the easiest direction": {"prefactor": "5.0e12, 4.9e12, 4.9e12, 4.9e12 (from vibrations of 4.3, 7.0 and 9.2 THz at the site, and 6.0 and 9.5 THz across the saddle)", "RPBE": "1.5e6, 3.1e7, 9.5e8, 6.4e9", "r²SCAN+rVV10": "8.6e5, 1.9e7, 6.8e8, 4.9e9"}}, "routes_in_RPBE": {"barrier for hopping, in the easiest direction": "Routes of this height span the whole plane. On the corrected potential one of them has 1 move, of 2.5 Å, and advances by (-0.8, 2.3) Å."}, "sites_and_saddles_in_RPBE": {"lowest site": {"place": "a long bridge (the lattice's own site)", "nearest_neighbours_A": "2 Fe at 2.26, 2 Fe at 2.51", "height_over_the_clean_slab's_outermost_atom_A": 1.6, "most_displaced_atom_of_the_slab": "Fe, by 0.12 Å", "adatom's_Bader_charge_e": -0.03, "adatom's_Hirshfeld_moment_muB_along_the_top_layer's": -0.15, "change_in_the_work_function_eV": 0.03, "atoms_around_the_adatom_A": "Si 0.00 0.00 0.00; Fe 0.89 1.25 -1.66; Fe -0.89 -1.25 -1.66; Fe -1.61 1.14 -1.55; Fe 1.61 -1.14 -1.55; Fe 0.00 0.00 -3.64; Fe 3.32 1.17 -1.59; Fe 0.00 3.52 -1.59; Fe -3.32 -1.17 -1.59; Fe 0.00 -3.52 -1.59"}, "saddle of the hop": {"energy_over_the_lowest_site_eV": 0.385, "place": "a short bridge", "nearest_neighbours_A": "2 Fe at 2.24", "height_over_the_clean_slab's_outermost_atom_A": 1.7, "most_displaced_atom_of_the_slab": "Fe, by 0.13 Å", "adatom's_Bader_charge_e": 0.03, "adatom's_Hirshfeld_moment_muB_along_the_top_layer's": -0.15, "change_in_the_work_function_eV": 0.04, "adatom's_rough_share_of_the_motion_along_the_path": 0.97, "atoms_around_the_adatom_A": "Si 0.00 0.00 0.00; Fe 1.33 0.00 -1.80; Fe -1.33 0.01 -1.80; Fe -0.40 -2.25 -1.61; Fe 0.40 2.25 -1.61; Fe 2.08 -2.33 -1.69; Fe -2.08 2.33 -1.69; Fe 0.41 -1.17 -3.74; Fe -0.41 1.18 -3.74; Fe -2.88 -2.31 -1.70; Fe 2.88 2.32 -1.70; Fe 3.73 -0.02 -1.69; Fe -3.73 0.02 -1.69"}}, "clean_surface": {"work_function_eV": {"RPBE": 4.62, "r²SCAN+rVV10": 4.99}, "top_layer's_d_band_centre_from_the_Fermi_level_eV": {"RPBE": {"Fe": -0.7}}, "largest_Hirshfeld_moment_of_an_atom_muB": {"RPBE": 2.73, "r²SCAN+rVV10": 2.88}}, "free_atom": {"moment_muB": {"RPBE": 2.0, "r²SCAN+rVV10": 2.0}}, "run_times": ["r²SCAN+rVV10 relaxation of a bulk metal in the DFT code (1 atoms): 10 s on 8 vCPUs (AMD EPYC).", "r²SCAN+rVV10 relaxation of a clean slab (64 atoms): 313 s on 16 vCPUs (AMD EPYC).", "RPBE relaxation of a bulk metal in the DFT code (1 atoms): 7 s on 8 vCPUs (AMD EPYC).", "RPBE relaxation of a clean slab, 2 runs (64 atoms): 170 to 349 s each on 16 vCPUs (Intel Xeon).", "search for sites and paths on the learned potential PET-OMat-S v1.0.0 (65 atoms): 108 s on 8 vCPUs (Intel Xeon).", "RPBE single points that steer the search in the DFT code, 2 runs (65 atoms): 12 to 13 s each on one H100.", "search for sites and paths on the learned potential PET-OMat-S v1.0.0, corrected to the DFT points so far, 2 runs (65 atoms): 80 to 101 s each on 8 vCPUs (Intel Xeon).", "RPBE points that settle a minimum, and its search for lower states, in the DFT code (65 atoms): 31 s on one H100.", "RPBE points that settle a saddle, and its search for lower states, in the DFT code (65 atoms): 30 s on one H100.", "RPBE single point of a clean slab, with the search for lower states, in the DFT code (64 atoms): 142 s on 16 vCPUs (AMD EPYC).", "RPBE states of a free atom in the DFT code (1 atoms): 31 s on 8 vCPUs (AMD EPYC).", "RPBE single points for the adatom's vibrations in the DFT code, 2 runs (65 atoms): 22 to 23 s each on one H100.", "r²SCAN+rVV10 single point of a clean slab, with the search for lower states, in the DFT code (64 atoms): 958 s on 16 vCPUs (Intel Xeon).", "r²SCAN+rVV10 states of a free atom in the DFT code (1 atoms): 153 s on 8 vCPUs (AMD EPYC).", "r²SCAN+rVV10 points that settle a minimum, and its search for lower states, in the DFT code (65 atoms): 70 s on one H100.", "r²SCAN+rVV10 points that settle a saddle, and its search for lower states, in the DFT code (65 atoms): 41 s on one H100."]}